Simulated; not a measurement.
{"formula": "Ba2LuSbO6", "space_group": "Fm-3m", "property": "phonon spectrum", "method": {"name": "harmonic phonons by finite displacements in r²SCAN", "program": "The DFT code for the forces and phonopy 4.13 for the interpolation, with our own scripts for the force constants and sums", "known_error": "In our tests of r²SCAN on insulators without moments, the highest optical frequency at Γ, without any longitudinal shift, was typically 1.3% from the measured one (91 crystals) and the entropy at 298 K 1.2% (62), with nine in ten within about 6 and 4%, but one soft polar mode was 30% too low."}, "notes": ["The force constants are from frozen waves at 8 distinct wavevectors, on a superlattice that is at least 23 Å across.", "The LO–TO splitting is from Born charges and ε∞ found by perturbation theory with r²SCAN.", "The sums over the modes are given whether or not the crystal survives to each temperature, and leave out anharmonicity and thermal expansion.", "An instability between the calculated wavevectors could be missed, as could a weak one to a uniform strain.", "The Debye temperature is that of a Debye spectrum with the same mean frequency, and can lie far from the usual one, which rests on the sound waves.", "The dispersion's lines are in the reciprocal axes of the conventional cell, and run from Γ up to the wave that doubles the primitive cell. At ζ = 0 the longitudinal modes have their shift for that direction.", "The values leave out spin–orbit coupling.", "The remaining notes are on the crystal's structure and ground state.", "The gap in r²SCAN is typically 20 to 30% too narrow, by our tests."], "caution": "The crystal's structure or ground state is in some doubt; see the notes after the results.", "values": {"has_imaginary_modes": false, "highest_frequency_cm-1": 757, "optical_frequencies_at_gamma_cm-1": [70, 70, 70, 108, 108, 108, 115, 115, 115, 186, 186, 186, 244, 244, 244, 321, 321, 321, 375, 375, 375, 569, 569, 610, 610, 610, 757], "frequencies_at_zone_boundary_cm-1": {"L": [83, 83, 91, 91, 92, 102, 139, 139, 144, 156, 156, 168, 185, 185, 202, 218, 284, 284, 336, 336, 352, 352, 409, 427, 548, 548, 623, 623, 727, 749], "X": [85, 87, 87, 87, 87, 109, 114, 114, 127, 139, 187, 187, 195, 223, 223, 266, 266, 275, 332, 332, 350, 350, 418, 438, 572, 605, 608, 608, 704, 740]}, "dispersion_cm-1": {"(ζ, 0, 0)": {"ζ = 0": [0, 0, 0, 70, 70, 70, 108, 108, 108, 115, 115, 131, 186, 186, 240, 244, 244, 244, 321, 321, 375, 375, 375, 425, 569, 569, 610, 610, 707, 757], "ζ = 1/2": [59, 59, 92, 97, 99, 99, 105, 116, 116, 146, 146, 148, 198, 198, 206, 257, 257, 261, 326, 326, 365, 365, 398, 430, 570, 578, 609, 609, 709, 752], "ζ = 1": [85, 87, 87, 87, 87, 109, 114, 114, 127, 139, 187, 187, 195, 223, 223, 266, 266, 275, 332, 332, 350, 350, 418, 438, 572, 605, 608, 608, 704, 740]}, "(ζ, ζ, 0)": {"ζ = 0": [0, 0, 0, 70, 70, 70, 108, 108, 108, 115, 115, 131, 186, 186, 240, 244, 244, 244, 321, 321, 375, 375, 375, 425, 569, 569, 610, 610, 707, 757], "ζ = 1/2": [75, 77, 89, 96, 98, 111, 119, 139, 147, 155, 156, 158, 176, 202, 206, 243, 267, 289, 328, 331, 356, 358, 411, 428, 548, 578, 608, 623, 723, 746], "ζ = 1": [85, 87, 87, 87, 87, 109, 114, 114, 127, 139, 187, 187, 195, 223, 223, 266, 266, 275, 332, 332, 350, 350, 418, 438, 572, 605, 608, 608, 704, 740]}, "(ζ, ζ, ζ)": {"ζ = 0": [0, 0, 0, 70, 70, 70, 108, 108, 108, 115, 115, 131, 186, 186, 240, 244, 244, 244, 321, 321, 375, 375, 375, 425, 569, 569, 610, 610, 707, 757], "ζ = 1/4": [56, 56, 91, 100, 102, 102, 108, 119, 119, 127, 129, 129, 187, 187, 229, 234, 265, 265, 324, 324, 368, 368, 391, 428, 558, 558, 618, 618, 716, 754], "ζ = 1/2": [83, 83, 91, 91, 92, 102, 139, 139, 144, 156, 156, 168, 185, 185, 202, 218, 284, 284, 336, 336, 352, 352, 409, 427, 548, 548, 623, 623, 727, 749]}}, "density_of_states": {"bin_width_cm-1": 40, "percent_of_modes": [0, 3, 19, 12, 10, 5, 7, 2, 12, 2, 6, 0, 0, 3, 4, 7, 0, 2, 5]}, "mean_frequency_cm-1": 294, "mean_frequency_by_element_cm-1": {"Ba": 103, "Lu": 147, "Sb": 251, "O": 390}, "debye_temperature_of_the_mean_frequency_K": 564, "widest_gap_cm-1": 110, "branch_groups": [{"branches": 18, "range_cm-1": [0, 291], "kinetic_energy_percent": {"O": 40, "Ba": 33, "Lu": 16, "Sb": 11}}, {"branches": 6, "range_cm-1": [321, 438], "kinetic_energy_percent": {"O": 83, "Sb": 16}}, {"branches": 4, "range_cm-1": [548, 623], "kinetic_energy_percent": {"O": 97}}, {"branches": 2, "range_cm-1": [704, 757], "kinetic_energy_percent": {"O": 97}}], "zero_point_energy_meV_per_atom": 54.7, "vibrational_free_energy_meV_per_atom": {"50 K": 54, "100 K": 52, "200 K": 39, "298 K": 17, "600 K": -87, "1000 K": -282}, "vibrational_entropy_J_per_K_mol_atoms": {"50 K": 2.1, "100 K": 7.5, "200 K": 17.3, "298 K": 24.8, "600 K": 40.4, "1000 K": 52.7}, "isochoric_heat_capacity_J_per_K_mol_atoms": {"50 K": 4.8, "100 K": 10.8, "200 K": 17.3, "298 K": 20.5, "600 K": 23.6, "1000 K": 24.4}, "isochoric_specific_heat_at_298_K_J_per_g_K": 0.306, "mean_on_site_force_constant_N_per_m": {"Ba": 98, "Lu": 265, "Sb": 582, "O": 178}, "rms_displacement_along_one_axis_at_298_K_Å": {"Ba": 0.079, "Lu": 0.056, "Sb": 0.049, "O": 0.092}, "rms_displacement_along_one_axis_at_0_K_Å": {"Ba": 0.036, "Lu": 0.028, "Sb": 0.027, "O": 0.061}}, "structure": {"cell": {"a": 8.365}, "sites": [["Ba", "8c", 0.25, 0.25, 0.25], ["Lu", "4a", 0, 0, 0], ["Sb", "4b", 0.5, 0.5, 0.5], ["O", "24e", 0.2617, 0, 0]], "relaxed_in": "r²SCAN", "starting_structure": "a calculated one from the Materials Project"}, "ground_state": {"method": "r²SCAN", "program": "dft", "energy_above_hull_meV_per_atom": 0, "magnetic_order": "none"}, "notes_on_the_results": {"notes": ["The optical frequencies at Γ are without the shift of the longitudinal modes, which takes none above the highest.", "The zone's boundary is listed only where a wave doubles the cell. The softest mode there has 78% of its kinetic energy on Ba and 20% on Lu, and moves the atoms mostly across the wavevector. Ba moves furthest.", "The remaining notes are on the crystal's structure and ground state.", "Learned potentials relaxed some other structures of this formula and put them higher, and DFT didn't calculate them, so one may still be lower."]}, "run_times": {"this_property": ["r²SCAN single point, 13 runs: from 8 s (10 atoms, 4×4×4 k-mesh) to 30 s (20 atoms, 32 k-points) on 4 vCPUs (AMD EPYC), summing to 4.9 min.", "r²SCAN single point, 25 runs (40 atoms, 16 k-points): 13 to 27 s each on 16 vCPUs (AMD EPYC), summing to 7.6 min.", "r²SCAN DFPT permittivity and Born charges with their ground state (10 atoms, 4×4×4 k-mesh, further k-points of its own for the field's response): 15 s on 4 vCPUs (AMD EPYC).", "phonopy, phonon spectrum and thermal properties from given force constants (10 atoms): 3 s on 4 vCPUs (AMD EPYC).", "phonopy, phonon density of states from given force constants (10 atoms): 4 s on 4 vCPUs (AMD EPYC).", "phonopy, phonon dispersion from given force constants (10 atoms): 3 s on 4 vCPUs (AMD EPYC).", "Together these used 2.4 vCPU-hours."]}}